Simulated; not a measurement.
{"series": "Wet etching of SiH₃–SiH₃, with 3 further water molecules", "what_changes": "the etchant", "about": "These values are gathered from the members' own records, and the series may have further members that aren't given here. A pair of members is compared in the methods that have both. The methods disagree on it if two put it in opposite orders, each by more than any stated margin, and it's otherwise too close to tell if one is within that margin. Signs are counted likewise. A percentage is null where the mean size is within the margin. Agreement between methods doesn't show that they're right.", "quantities": [{"quantity": "the free-energy barrier at 25 °C, in kJ/mol, as the largest rise from the separate reactants, their complex or an intermediate", "methods_and_checks": ["Each cluster is a free molecule, whose name gives the bond that breaks after a dash, or as atoms 1 and 2 of its SMILES, and one step's rate isn't a film's etch rate. The functionals' values are def2-TZVPD single points by PySCF 2.15.1, in SMD water unless another continuum is named, on B3LYP-D4's structures, which a learned potential proposed, and with B3LYP-D4's vibrations. Any CCSD(T) is Psi4 1.11's DLPNO, with MP2's correction to the basis limit and ωB97M-V's solvation. The separate reactants are the cluster alone, and the etchant with its waters, each at 1 mol/L but for water, which is pure. Every method's barrier is along the path whose top is the lowest found by ωB97M-V, though it may start from a minimum beside that path, and every method's highest free energy is on that same path, which needn't be the lowest by the other methods. These calculations missed their check against measurements. ωB97M-V's barriers are 13 kJ/mol (17%) off on average for molecules in water, and order 49 of 53 clearly different pairs rightly, but its differences are about as far off as the measured ones are large. Against films' etch rates it's 27 kJ/mol (30%) off for Si, Ge and their compounds, and 44 (54%) too low for metals' oxides. It orders only 24 of 35 clear pairs of films rightly, and wrongly makes nitride faster than silica in dilute HF, and Ge slower than Si in H₂O₂.", {"for": ["OH⁻", "H₃O⁺ (hydrolysis)", "water, helped by HF", "water, helped by F⁻", "water, helped by H₃PO₄", "water, helped by NH₃", "water, helped by ethylenediamine", "OH⁻ with N(CH₃)₄⁺"], "about": "Water's own path also runs in such a bath, so a barrier above water's doesn't mean that this etchant slows the step."}, {"for": ["H₃O⁺ (hydrolysis)"], "about": "H₃O⁺ has to stay beside the bond, and one of its own few waters attacks, so its barrier is probably higher than in a bath. "}, {"for": ["two HF", "HF with H₃O⁺", "F⁻ with NH₄⁺", "HF₂⁻ with NH₄⁺", "HF with HCl", "HF with acetic acid", "HCl", "OH⁻ with N(CH₃)₄⁺", "H₂O₂ with H₃O⁺, as an oxidant", "H₂O₂ with HF, as an oxidant", "H₂O₂ with F⁻, as an oxidant", "H₂O₂ with NH₃, as an oxidant", "H₂O₂ with HCl, as an oxidant", "peracetic acid with HF, as an oxidant", "H₂SO₅, as an oxidant"], "about": "The etchant's parts start together, and the cost of bringing them together from a dilute bath is left out."}, {"for": ["H₂O₂, as an oxidant", "HO₂⁻, as an oxidant", "peracetic acid, as an oxidant", "H₂O₂ with H₃O⁺, as an oxidant", "H₂O₂ with HF, as an oxidant", "H₂O₂ with F⁻, as an oxidant", "H₂O₂ with NH₃, as an oxidant", "H₂O₂ with HCl, as an oxidant", "peracetic acid with HF, as an oxidant", "H₂SO₅, as an oxidant"], "about": "In our oxidations by peroxides, ωB97M-V is on average 14 kJ/mol (about 12% of the barrier) above CCSD(T) at 100 highest saddles whose O–O is over 1.7 Å, by up to 49, but on average level with it at 292 shorter ones. So a barrier with a long O–O is probably too high, and its choice between two mechanisms with unlike O–O lengths is unreliable."}, {"for": ["H₂O₂, as an oxidant", "HO₂⁻, as an oxidant", "peracetic acid, as an oxidant", "H₂O₂ with H₃O⁺, as an oxidant", "H₂O₂ with HF, as an oxidant", "H₂O₂ with F⁻, as an oxidant", "H₂O₂ with NH₃, as an oxidant", "H₂O₂ with HCl, as an oxidant", "peracetic acid with HF, as an oxidant", "H₂SO₅, as an oxidant", "Cl₂, as an oxidant", "Br₂, as an oxidant"], "about": "The products' complex is the lowest oxidised form that was found, which may lie further steps beyond the last saddle."}], "members": [{"member": "water", "note": "Direct.", "ωB97M-V": 132.0, "PBE0-D3(BJ)": 127.3, "r²SCAN-D4": 124.6, "LC-ωPBE-D3(BJ)": 141.9, "CCSD(T)": 149.2, "ωB97M-V in C-PCM": 143.1}, {"member": "OH⁻", "note": "Associative.", "ωB97M-V": 50.4, "PBE0-D3(BJ)": 53.5, "r²SCAN-D4": 49.5, "LC-ωPBE-D3(BJ)": 57.0, "CCSD(T)": 56.0, "ωB97M-V in C-PCM": 43.5}, {"member": "H₃O⁺ (hydrolysis)", "note": "Direct.", "PBE0-D3(BJ)": 167.6, "r²SCAN-D4": 160.6, "LC-ωPBE-D3(BJ)": 180.9, "CCSD(T)": 184.8, "ωB97M-V in C-PCM": 177.3}, {"member": "HF", "note": "Associative.", "ωB97M-V": 108.3, "PBE0-D3(BJ)": 107.5, "r²SCAN-D4": 104.2, "LC-ωPBE-D3(BJ)": 120.4, "CCSD(T)": 124.0, "ωB97M-V in C-PCM": 120.0}, {"member": "F⁻", "note": "Associative.", "ωB97M-V": 86.0, "PBE0-D3(BJ)": 96.1, "r²SCAN-D4": 93.9, "LC-ωPBE-D3(BJ)": 111.0, "CCSD(T)": 98.0, "ωB97M-V in C-PCM": 81.3}, {"member": "HF₂⁻", "note": "Associative.", "ωB97M-V": 98.6, "PBE0-D3(BJ)": 106.8, "r²SCAN-D4": 99.5, "LC-ωPBE-D3(BJ)": 122.9, "CCSD(T)": 115.2, "ωB97M-V in C-PCM": 97.6}, {"member": "two HF", "note": "Direct. Its zero leaves out the coming together of HF and HF from a dilute bath, whose free energy is +4 kJ/mol by ωB97M-V at 1 mol/L, from three waters round each.", "ωB97M-V": 118.2, "PBE0-D3(BJ)": 119.7, "r²SCAN-D4": 115.0, "LC-ωPBE-D3(BJ)": 132.3, "CCSD(T)": 130.4, "ωB97M-V in C-PCM": 129.9}, {"member": "H₂F₃⁻", "note": "Associative.", "ωB97M-V": 89.8, "PBE0-D3(BJ)": 95.9, "r²SCAN-D4": 86.3, "LC-ωPBE-D3(BJ)": 107.3, "CCSD(T)": 103.6, "ωB97M-V in C-PCM": 98.6}, {"member": "HF with H₃O⁺", "note": "Direct. Its zero leaves out the coming together of HF and H₃O⁺ from a dilute bath, whose free energy is +21 kJ/mol by ωB97M-V at 1 mol/L, from three waters round each.", "ωB97M-V": 134.5, "PBE0-D3(BJ)": 135.4, "r²SCAN-D4": 133.5, "LC-ωPBE-D3(BJ)": 147.2, "CCSD(T)": 145.3, "ωB97M-V in C-PCM": 155.9}, {"member": "F⁻ with NH₄⁺", "note": "Associative. Its zero leaves out the coming together of F⁻ and NH₄⁺ from a dilute bath, whose free energy is −6 kJ/mol by ωB97M-V at 1 mol/L, from three waters round each. Its record lists a doubt.", "ωB97M-V": 101.7, "PBE0-D3(BJ)": 112.5, "r²SCAN-D4": 111.7, "LC-ωPBE-D3(BJ)": 127.0, "CCSD(T)": 113.5, "ωB97M-V in C-PCM": 96.5}, {"member": "HF₂⁻ with NH₄⁺", "note": "Associative. Its zero leaves out the coming together of HF₂⁻ and NH₄⁺ from a dilute bath, whose free energy is +11 kJ/mol by ωB97M-V at 1 mol/L, from three waters round each.", "ωB97M-V": 103.0, "PBE0-D3(BJ)": 104.6, "r²SCAN-D4": 104.6, "LC-ωPBE-D3(BJ)": 114.7, "CCSD(T)": 109.3, "ωB97M-V in C-PCM": 107.9}, {"member": "HF with HCl", "note": "Direct. Its zero leaves out the coming together of Cl⁻, H₃O⁺ and HF from a dilute bath, whose free energy is +45 kJ/mol by ωB97M-V at 1 mol/L, from three waters round each.", "ωB97M-V": 114.4, "PBE0-D3(BJ)": 116.9, "r²SCAN-D4": 114.3, "LC-ωPBE-D3(BJ)": 123.8, "CCSD(T)": 118.5, "ωB97M-V in C-PCM": 121.9}, {"member": "HF with acetic acid", "note": "Direct. Its zero leaves out the coming together of C₂H₄O₂ and HF from a dilute bath, whose free energy is +5 kJ/mol by ωB97M-V at 1 mol/L, from three waters round each.", "ωB97M-V": 103.1, "PBE0-D3(BJ)": 110.6, "r²SCAN-D4": 105.3, "LC-ωPBE-D3(BJ)": 118.7, "CCSD(T)": 114.0, "ωB97M-V in C-PCM": 109.4}, {"member": "water, helped by HF", "note": "Direct.", "ωB97M-V": 137.4, "PBE0-D3(BJ)": 137.6, "r²SCAN-D4": 133.5, "LC-ωPBE-D3(BJ)": 150.4, "CCSD(T)": 152.8, "ωB97M-V in C-PCM": 147.5}, {"member": "water, helped by F⁻", "note": "Direct. Its record lists a doubt.", "ωB97M-V": 119.7, "PBE0-D3(BJ)": 125.9, "r²SCAN-D4": 125.2, "LC-ωPBE-D3(BJ)": 141.7, "CCSD(T)": 128.0, "ωB97M-V in C-PCM": 110.7}, {"member": "H₃PO₄", "note": "Direct.", "ωB97M-V": 132.4, "PBE0-D3(BJ)": 129.9, "r²SCAN-D4": 126.6, "LC-ωPBE-D3(BJ)": 143.1, "CCSD(T)": 149.7, "ωB97M-V in C-PCM": 136.8}, {"member": "water, helped by H₃PO₄", "note": "Direct.", "ωB97M-V": 143.2, "PBE0-D3(BJ)": 138.1, "r²SCAN-D4": 138.4, "LC-ωPBE-D3(BJ)": 153.6, "ωB97M-V in C-PCM": 151.4}, {"member": "HCl", "note": "Direct. Its zero leaves out the coming together of Cl⁻ and H₃O⁺ from a dilute bath, whose free energy is +22 kJ/mol by ωB97M-V at 1 mol/L, from three waters round each. Its record lists a doubt.", "ωB97M-V": 131.4, "PBE0-D3(BJ)": 131.6, "r²SCAN-D4": 135.8, "LC-ωPBE-D3(BJ)": 140.3, "CCSD(T)": 137.7, "ωB97M-V in C-PCM": 140.2}, {"member": "NH₃", "note": "Direct. Its record lists a doubt.", "ωB97M-V": 138.8, "PBE0-D3(BJ)": 144.9, "r²SCAN-D4": 148.6, "LC-ωPBE-D3(BJ)": 154.1, "CCSD(T)": 151.4, "ωB97M-V in C-PCM": 147.0}, {"member": "water, helped by NH₃", "note": "Associative.", "ωB97M-V": 80.1, "PBE0-D3(BJ)": 82.0, "r²SCAN-D4": 83.0, "LC-ωPBE-D3(BJ)": 93.8, "CCSD(T)": 92.8, "ωB97M-V in C-PCM": 83.6}, {"member": "water, helped by ethylenediamine", "note": "Associative.", "ωB97M-V": 70.3, "PBE0-D3(BJ)": 66.5, "r²SCAN-D4": 68.9, "LC-ωPBE-D3(BJ)": 76.7, "ωB97M-V in C-PCM": 73.7}, {"member": "OH⁻ with N(CH₃)₄⁺", "note": "Associative. Its zero leaves out the coming together of C₄H₁₂N⁺ and OH⁻ from a dilute bath, whose free energy is +6 kJ/mol by ωB97M-V at 1 mol/L, from three waters round each.", "ωB97M-V": 41.6, "PBE0-D3(BJ)": 44.4, "r²SCAN-D4": 43.3, "LC-ωPBE-D3(BJ)": 46.0, "ωB97M-V in C-PCM": 36.5}, {"member": "NH₂O⁻", "note": "Associative. Its record lists a doubt.", "ωB97M-V": 46.7, "PBE0-D3(BJ)": 58.6, "r²SCAN-D4": 58.4, "LC-ωPBE-D3(BJ)": 68.8, "CCSD(T)": 58.2, "ωB97M-V in C-PCM": 43.3}, {"member": "HO₂⁻, keeping its O–O bond", "note": "Associative.", "ωB97M-V": 72.4, "PBE0-D3(BJ)": 76.4, "r²SCAN-D4": 71.9, "LC-ωPBE-D3(BJ)": 90.6, "CCSD(T)": 82.4, "ωB97M-V in C-PCM": 61.2}, {"member": "H₂O₂, as an oxidant", "note": "Oxidation in several steps.", "ωB97M-V": 137.9, "PBE0-D3(BJ)": 122.2, "r²SCAN-D4": 89.6, "LC-ωPBE-D3(BJ)": 157.5, "CCSD(T)": 143.1, "ωB97M-V in C-PCM": 144.6}, {"member": "HO₂⁻, as an oxidant", "note": "Oxidation in several steps.", "ωB97M-V": 64.3, "PBE0-D3(BJ)": 57.9, "r²SCAN-D4": 43.7, "LC-ωPBE-D3(BJ)": 88.6, "CCSD(T)": 57.9, "ωB97M-V in C-PCM": 55.3}, {"member": "peracetic acid, as an oxidant", "note": "Oxidation in one step.", "ωB97M-V": 117.0, "PBE0-D3(BJ)": 103.9, "r²SCAN-D4": 75.4, "LC-ωPBE-D3(BJ)": 135.6, "CCSD(T)": 115.1, "ωB97M-V in C-PCM": 133.7}, {"member": "H₂O₂ with H₃O⁺, as an oxidant", "note": "Oxidation in one step. Its zero leaves out the coming together of H₂O₂ and H₃O⁺ from a dilute bath, whose free energy is +17 kJ/mol by ωB97M-V at 1 mol/L, from three waters round each. Its record lists a doubt.", "ωB97M-V": 139.5, "PBE0-D3(BJ)": 129.1, "LC-ωPBE-D3(BJ)": 157.7, "CCSD(T)": 144.3, "ωB97M-V in C-PCM": 148.1}, {"member": "H₂O₂ with HF, as an oxidant", "note": "Oxidation in one step. Its zero leaves out the coming together of HF and H₂O₂ from a dilute bath, whose free energy is +10 kJ/mol by ωB97M-V at 1 mol/L, from three waters round each.", "ωB97M-V": 133.3, "PBE0-D3(BJ)": 117.1, "r²SCAN-D4": 85.9, "LC-ωPBE-D3(BJ)": 151.6, "CCSD(T)": 133.7, "ωB97M-V in C-PCM": 142.8}, {"member": "H₂O₂ with F⁻, as an oxidant", "note": "Oxidation in several steps. Its zero leaves out the coming together of F⁻ and H₂O₂ from a dilute bath, whose free energy is −6 kJ/mol by ωB97M-V at 1 mol/L, from three waters round each.", "ωB97M-V": 118.3, "PBE0-D3(BJ)": 104.9, "r²SCAN-D4": 73.4, "LC-ωPBE-D3(BJ)": 144.7, "CCSD(T)": 117.4, "ωB97M-V in C-PCM": 107.2}, {"member": "H₂O₂ with NH₃, as an oxidant", "note": "Oxidation in several steps. Its zero leaves out the coming together of NH₃ and H₂O₂ from a dilute bath, whose free energy is +3 kJ/mol by ωB97M-V at 1 mol/L, from three waters round each.", "ωB97M-V": 86.2, "PBE0-D3(BJ)": 76.7, "r²SCAN-D4": 54.3, "LC-ωPBE-D3(BJ)": 108.8, "CCSD(T)": 81.6, "ωB97M-V in C-PCM": 87.3}, {"member": "H₂O₂ with HCl, as an oxidant", "note": "Oxidation in several steps. Its zero leaves out the coming together of Cl⁻, H₃O⁺ and H₂O₂ from a dilute bath, whose free energy is +42 kJ/mol by ωB97M-V at 1 mol/L, from three waters round each. Its record lists a doubt.", "ωB97M-V": 134.4, "LC-ωPBE-D3(BJ)": 146.1, "CCSD(T)": 143.4, "ωB97M-V in C-PCM": 145.5}, {"member": "peracetic acid with HF, as an oxidant", "note": "Oxidation in one step. Its zero leaves out the coming together of C₂H₄O₃ and HF from a dilute bath, whose free energy is +7 kJ/mol by ωB97M-V at 1 mol/L, from three waters round each.", "ωB97M-V": 120.9, "PBE0-D3(BJ)": 105.6, "r²SCAN-D4": 79.4, "LC-ωPBE-D3(BJ)": 135.1, "ωB97M-V in C-PCM": 127.8}, {"member": "H₂SO₅, as an oxidant", "note": "Oxidation in one step. Its zero leaves out the coming together of HSO₅⁻ and H₃O⁺ from a dilute bath, whose free energy is +20 kJ/mol by ωB97M-V at 1 mol/L, from three waters round each. Its record lists a doubt.", "ωB97M-V": 135.1, "PBE0-D3(BJ)": 118.1, "r²SCAN-D4": 90.2, "LC-ωPBE-D3(BJ)": 149.6, "CCSD(T)": 131.2, "ωB97M-V in C-PCM": 152.5}, {"member": "Cl₂, as an oxidant", "note": "Oxidation in one step.", "ωB97M-V": 98.9, "PBE0-D3(BJ)": 83.6, "r²SCAN-D4": 77.8, "LC-ωPBE-D3(BJ)": 109.9, "CCSD(T)": 101.4, "ωB97M-V in C-PCM": 101.3}, {"member": "Br₂, as an oxidant", "note": "Oxidation in one step.", "ωB97M-V": 90.9, "PBE0-D3(BJ)": 62.9, "r²SCAN-D4": 52.4, "LC-ωPBE-D3(BJ)": 101.6, "ωB97M-V in C-PCM": 90.1}]}, {"quantity": "the path's highest free energy above the separate reactants at 25 °C, in kJ/mol", "methods_and_checks": ["Each cluster is a free molecule, whose name gives the bond that breaks after a dash, or as atoms 1 and 2 of its SMILES, and one step's rate isn't a film's etch rate. The functionals' values are def2-TZVPD single points by PySCF 2.15.1, in SMD water unless another continuum is named, on B3LYP-D4's structures, which a learned potential proposed, and with B3LYP-D4's vibrations. Any CCSD(T) is Psi4 1.11's DLPNO, with MP2's correction to the basis limit and ωB97M-V's solvation. The separate reactants are the cluster alone, and the etchant with its waters, each at 1 mol/L but for water, which is pure. Every method's barrier is along the path whose top is the lowest found by ωB97M-V, though it may start from a minimum beside that path, and every method's highest free energy is on that same path, which needn't be the lowest by the other methods. These calculations missed their check against measurements. ωB97M-V's barriers are 13 kJ/mol (17%) off on average for molecules in water, and order 49 of 53 clearly different pairs rightly, but its differences are about as far off as the measured ones are large. Against films' etch rates it's 27 kJ/mol (30%) off for Si, Ge and their compounds, and 44 (54%) too low for metals' oxides. It orders only 24 of 35 clear pairs of films rightly, and wrongly makes nitride faster than silica in dilute HF, and Ge slower than Si in H₂O₂.", {"for": ["OH⁻", "H₃O⁺ (hydrolysis)", "water, helped by HF", "water, helped by F⁻", "water, helped by H₃PO₄", "water, helped by NH₃", "water, helped by ethylenediamine", "OH⁻ with N(CH₃)₄⁺"], "about": "Water's own path also runs in such a bath, so a barrier above water's doesn't mean that this etchant slows the step."}, {"for": ["H₃O⁺ (hydrolysis)"], "about": "H₃O⁺ has to stay beside the bond, and one of its own few waters attacks, so its barrier is probably higher than in a bath. "}, {"for": ["two HF", "HF with H₃O⁺", "F⁻ with NH₄⁺", "HF₂⁻ with NH₄⁺", "HF with HCl", "HF with acetic acid", "HCl", "OH⁻ with N(CH₃)₄⁺", "H₂O₂ with H₃O⁺, as an oxidant", "H₂O₂ with HF, as an oxidant", "H₂O₂ with F⁻, as an oxidant", "H₂O₂ with NH₃, as an oxidant", "H₂O₂ with HCl, as an oxidant", "peracetic acid with HF, as an oxidant", "H₂SO₅, as an oxidant"], "about": "The etchant's parts start together, and the cost of bringing them together from a dilute bath is left out."}, {"for": ["H₂O₂, as an oxidant", "HO₂⁻, as an oxidant", "peracetic acid, as an oxidant", "H₂O₂ with H₃O⁺, as an oxidant", "H₂O₂ with HF, as an oxidant", "H₂O₂ with F⁻, as an oxidant", "H₂O₂ with NH₃, as an oxidant", "H₂O₂ with HCl, as an oxidant", "peracetic acid with HF, as an oxidant", "H₂SO₅, as an oxidant"], "about": "In our oxidations by peroxides, ωB97M-V is on average 14 kJ/mol (about 12% of the barrier) above CCSD(T) at 100 highest saddles whose O–O is over 1.7 Å, by up to 49, but on average level with it at 292 shorter ones. So a barrier with a long O–O is probably too high, and its choice between two mechanisms with unlike O–O lengths is unreliable."}, {"for": ["H₂O₂, as an oxidant", "HO₂⁻, as an oxidant", "peracetic acid, as an oxidant", "H₂O₂ with H₃O⁺, as an oxidant", "H₂O₂ with HF, as an oxidant", "H₂O₂ with F⁻, as an oxidant", "H₂O₂ with NH₃, as an oxidant", "H₂O₂ with HCl, as an oxidant", "peracetic acid with HF, as an oxidant", "H₂SO₅, as an oxidant", "Cl₂, as an oxidant", "Br₂, as an oxidant"], "about": "The products' complex is the lowest oxidised form that was found, which may lie further steps beyond the last saddle."}], "members": [{"member": "water", "ωB97M-V": 132.0, "PBE0-D3(BJ)": 127.3, "r²SCAN-D4": 124.6, "LC-ωPBE-D3(BJ)": 141.9, "CCSD(T)": 149.2, "ωB97M-V in C-PCM": 143.1}, {"member": "OH⁻", "ωB97M-V": 50.4, "PBE0-D3(BJ)": 53.5, "r²SCAN-D4": 49.5, "LC-ωPBE-D3(BJ)": 57.0, "CCSD(T)": 56.0, "ωB97M-V in C-PCM": 43.5}, {"member": "H₃O⁺ (hydrolysis)", "PBE0-D3(BJ)": 167.6, "r²SCAN-D4": 160.6, "LC-ωPBE-D3(BJ)": 180.9, "CCSD(T)": 184.8, "ωB97M-V in C-PCM": 177.3}, {"member": "HF", "ωB97M-V": 108.3, "PBE0-D3(BJ)": 107.5, "r²SCAN-D4": 104.2, "LC-ωPBE-D3(BJ)": 120.4, "CCSD(T)": 124.0, "ωB97M-V in C-PCM": 120.0}, {"member": "F⁻", "ωB97M-V": 86.0, "PBE0-D3(BJ)": 96.1, "r²SCAN-D4": 93.9, "LC-ωPBE-D3(BJ)": 111.0, "CCSD(T)": 98.0, "ωB97M-V in C-PCM": 81.3}, {"member": "HF₂⁻", "ωB97M-V": 98.6, "PBE0-D3(BJ)": 106.8, "r²SCAN-D4": 99.5, "LC-ωPBE-D3(BJ)": 122.9, "CCSD(T)": 115.2, "ωB97M-V in C-PCM": 97.6}, {"member": "two HF", "ωB97M-V": 118.2, "PBE0-D3(BJ)": 119.7, "r²SCAN-D4": 115.0, "LC-ωPBE-D3(BJ)": 132.3, "CCSD(T)": 130.4, "ωB97M-V in C-PCM": 129.9}, {"member": "H₂F₃⁻", "ωB97M-V": 89.8, "PBE0-D3(BJ)": 95.9, "r²SCAN-D4": 86.3, "LC-ωPBE-D3(BJ)": 107.3, "CCSD(T)": 103.6, "ωB97M-V in C-PCM": 98.6}, {"member": "HF with H₃O⁺", "ωB97M-V": 134.5, "PBE0-D3(BJ)": 135.4, "r²SCAN-D4": 133.5, "LC-ωPBE-D3(BJ)": 147.2, "CCSD(T)": 145.3, "ωB97M-V in C-PCM": 155.9}, {"member": "F⁻ with NH₄⁺", "ωB97M-V": 101.7, "PBE0-D3(BJ)": 112.5, "r²SCAN-D4": 111.7, "LC-ωPBE-D3(BJ)": 127.0, "CCSD(T)": 113.5, "ωB97M-V in C-PCM": 96.5}, {"member": "HF₂⁻ with NH₄⁺", "ωB97M-V": 103.0, "PBE0-D3(BJ)": 104.6, "r²SCAN-D4": 104.6, "LC-ωPBE-D3(BJ)": 114.7, "CCSD(T)": 109.3, "ωB97M-V in C-PCM": 107.9}, {"member": "HF with HCl", "ωB97M-V": 114.4, "PBE0-D3(BJ)": 116.9, "r²SCAN-D4": 114.3, "LC-ωPBE-D3(BJ)": 123.8, "CCSD(T)": 118.5, "ωB97M-V in C-PCM": 121.9}, {"member": "HF with acetic acid", "ωB97M-V": 103.1, "PBE0-D3(BJ)": 110.6, "r²SCAN-D4": 105.3, "LC-ωPBE-D3(BJ)": 118.7, "CCSD(T)": 114.0, "ωB97M-V in C-PCM": 109.4}, {"member": "water, helped by HF", "ωB97M-V": 137.4, "PBE0-D3(BJ)": 137.6, "r²SCAN-D4": 133.5, "LC-ωPBE-D3(BJ)": 150.4, "CCSD(T)": 152.8, "ωB97M-V in C-PCM": 147.5}, {"member": "water, helped by F⁻", "ωB97M-V": 119.7, "PBE0-D3(BJ)": 125.9, "r²SCAN-D4": 125.2, "LC-ωPBE-D3(BJ)": 141.7, "CCSD(T)": 128.0, "ωB97M-V in C-PCM": 110.7}, {"member": "H₃PO₄", "ωB97M-V": 132.4, "PBE0-D3(BJ)": 129.9, "r²SCAN-D4": 126.6, "LC-ωPBE-D3(BJ)": 143.1, "CCSD(T)": 149.7, "ωB97M-V in C-PCM": 136.8}, {"member": "water, helped by H₃PO₄", "ωB97M-V": 143.2, "PBE0-D3(BJ)": 138.1, "r²SCAN-D4": 138.4, "LC-ωPBE-D3(BJ)": 153.6, "ωB97M-V in C-PCM": 151.4}, {"member": "HCl", "ωB97M-V": 131.4, "PBE0-D3(BJ)": 131.6, "r²SCAN-D4": 135.8, "LC-ωPBE-D3(BJ)": 140.3, "CCSD(T)": 137.7, "ωB97M-V in C-PCM": 140.2}, {"member": "NH₃", "ωB97M-V": 138.8, "PBE0-D3(BJ)": 144.9, "r²SCAN-D4": 148.6, "LC-ωPBE-D3(BJ)": 154.1, "CCSD(T)": 151.4, "ωB97M-V in C-PCM": 147.0}, {"member": "water, helped by NH₃", "ωB97M-V": 80.1, "PBE0-D3(BJ)": 82.0, "r²SCAN-D4": 83.0, "LC-ωPBE-D3(BJ)": 93.8, "CCSD(T)": 92.8, "ωB97M-V in C-PCM": 83.6}, {"member": "water, helped by ethylenediamine", "ωB97M-V": 70.3, "PBE0-D3(BJ)": 66.5, "r²SCAN-D4": 68.9, "LC-ωPBE-D3(BJ)": 76.7, "ωB97M-V in C-PCM": 73.7}, {"member": "OH⁻ with N(CH₃)₄⁺", "ωB97M-V": 41.6, "PBE0-D3(BJ)": 44.4, "r²SCAN-D4": 43.3, "LC-ωPBE-D3(BJ)": 46.0, "ωB97M-V in C-PCM": 36.5}, {"member": "NH₂O⁻", "ωB97M-V": 46.7, "PBE0-D3(BJ)": 58.6, "r²SCAN-D4": 58.4, "LC-ωPBE-D3(BJ)": 68.8, "CCSD(T)": 58.2, "ωB97M-V in C-PCM": 43.3}, {"member": "HO₂⁻, keeping its O–O bond", "ωB97M-V": 72.4, "PBE0-D3(BJ)": 76.4, "r²SCAN-D4": 71.9, "LC-ωPBE-D3(BJ)": 90.6, "CCSD(T)": 82.4, "ωB97M-V in C-PCM": 61.2}, {"member": "H₂O₂, as an oxidant", "ωB97M-V": 137.9, "PBE0-D3(BJ)": 122.2, "r²SCAN-D4": 89.6, "LC-ωPBE-D3(BJ)": 157.5, "CCSD(T)": 143.1, "ωB97M-V in C-PCM": 144.6}, {"member": "HO₂⁻, as an oxidant", "ωB97M-V": 64.3, "PBE0-D3(BJ)": 57.9, "r²SCAN-D4": 43.7, "LC-ωPBE-D3(BJ)": 88.6, "CCSD(T)": 57.9, "ωB97M-V in C-PCM": 55.3}, {"member": "peracetic acid, as an oxidant", "ωB97M-V": 117.0, "PBE0-D3(BJ)": 103.9, "r²SCAN-D4": 75.4, "LC-ωPBE-D3(BJ)": 135.6, "CCSD(T)": 115.1, "ωB97M-V in C-PCM": 133.7}, {"member": "H₂O₂ with H₃O⁺, as an oxidant", "ωB97M-V": 139.5, "PBE0-D3(BJ)": 129.1, "LC-ωPBE-D3(BJ)": 157.7, "CCSD(T)": 144.3, "ωB97M-V in C-PCM": 148.1}, {"member": "H₂O₂ with HF, as an oxidant", "ωB97M-V": 133.3, "PBE0-D3(BJ)": 117.1, "r²SCAN-D4": 85.9, "LC-ωPBE-D3(BJ)": 151.6, "CCSD(T)": 133.7, "ωB97M-V in C-PCM": 142.8}, {"member": "H₂O₂ with F⁻, as an oxidant", "ωB97M-V": 118.3, "PBE0-D3(BJ)": 104.9, "r²SCAN-D4": 73.4, "LC-ωPBE-D3(BJ)": 144.7, "CCSD(T)": 117.4, "ωB97M-V in C-PCM": 107.2}, {"member": "H₂O₂ with NH₃, as an oxidant", "ωB97M-V": 86.2, "PBE0-D3(BJ)": 76.7, "r²SCAN-D4": 54.3, "LC-ωPBE-D3(BJ)": 108.8, "CCSD(T)": 81.6, "ωB97M-V in C-PCM": 87.3}, {"member": "H₂O₂ with HCl, as an oxidant", "ωB97M-V": 134.4, "LC-ωPBE-D3(BJ)": 146.1, "CCSD(T)": 143.4, "ωB97M-V in C-PCM": 145.5}, {"member": "peracetic acid with HF, as an oxidant", "ωB97M-V": 120.9, "PBE0-D3(BJ)": 105.6, "r²SCAN-D4": 79.4, "LC-ωPBE-D3(BJ)": 135.1, "ωB97M-V in C-PCM": 127.8}, {"member": "H₂SO₅, as an oxidant", "ωB97M-V": 135.1, "PBE0-D3(BJ)": 118.1, "r²SCAN-D4": 90.2, "LC-ωPBE-D3(BJ)": 149.6, "CCSD(T)": 131.2, "ωB97M-V in C-PCM": 152.5}, {"member": "Cl₂, as an oxidant", "ωB97M-V": 98.9, "PBE0-D3(BJ)": 83.6, "r²SCAN-D4": 77.8, "LC-ωPBE-D3(BJ)": 109.9, "CCSD(T)": 101.4, "ωB97M-V in C-PCM": 101.3}, {"member": "Br₂, as an oxidant", "ωB97M-V": 90.9, "PBE0-D3(BJ)": 62.9, "r²SCAN-D4": 52.4, "LC-ωPBE-D3(BJ)": 101.6, "ωB97M-V in C-PCM": 90.1}]}, {"quantity": "the free energy of the whole reaction with the neutral reagent, between separate molecules with no explicit water at 25 °C, in kJ/mol", "methods_and_checks": ["Each cluster is a free molecule, whose name gives the bond that breaks after a dash, or as atoms 1 and 2 of its SMILES, and one step's rate isn't a film's etch rate. The functionals' values are def2-TZVPD single points by PySCF 2.15.1, in SMD water unless another continuum is named, on B3LYP-D4's structures, which a learned potential proposed, and with B3LYP-D4's vibrations. Any CCSD(T) is Psi4 1.11's DLPNO, with MP2's correction to the basis limit and ωB97M-V's solvation. The separate reactants are the cluster alone, and the etchant with its waters, each at 1 mol/L but for water, which is pure.", "Against eight measured equilibria, ωB97M-V's net reactions are 28 kJ/mol (109%) too favourable for the four in which HF replaces a borate's OH, and 6 (47%) off on average for the rest.", {"for": ["HF"], "about": "Against the NBS tables (Wagman et al., J. Phys. Chem. Ref. Data 11, Suppl. 2, 1982), ωB97M-V in SMD hydrates a lone HF 14 kJ/mol (43%) too weakly, and a water 4 kJ/mol (16%) too strongly, which by itself makes the side with HF too high."}], "members": [{"member": "water", "ωB97M-V": -83.8, "PBE0-D3(BJ)": -62.8, "r²SCAN-D4": -75.6, "LC-ωPBE-D3(BJ)": -70.0, "CCSD(T)": -78.4, "ωB97M-V in C-PCM": -87.9}, {"member": "HF", "ωB97M-V": -116.2, "PBE0-D3(BJ)": -93.1, "r²SCAN-D4": -108.8, "LC-ωPBE-D3(BJ)": -101.3, "CCSD(T)": -111.1, "ωB97M-V in C-PCM": -117.5}, {"member": "H₃PO₄", "ωB97M-V": -81.4, "PBE0-D3(BJ)": -60.4, "r²SCAN-D4": -70.9, "LC-ωPBE-D3(BJ)": -69.9, "CCSD(T)": -78.6, "ωB97M-V in C-PCM": -84.3}, {"member": "HCl", "ωB97M-V": -89.6, "PBE0-D3(BJ)": -73.9, "r²SCAN-D4": -81.3, "LC-ωPBE-D3(BJ)": -77.2, "CCSD(T)": -85.0, "ωB97M-V in C-PCM": -87.4}, {"member": "NH₃", "ωB97M-V": -43.9, "PBE0-D3(BJ)": -25.7, "r²SCAN-D4": -34.0, "LC-ωPBE-D3(BJ)": -33.0, "CCSD(T)": -38.6, "ωB97M-V in C-PCM": -42.9}, {"member": "H₂O₂, as an oxidant", "ωB97M-V": -502.7, "PBE0-D3(BJ)": -475.6, "r²SCAN-D4": -489.2, "LC-ωPBE-D3(BJ)": -490.9, "CCSD(T)": -512.1, "ωB97M-V in C-PCM": -504.9}, {"member": "peracetic acid, as an oxidant", "ωB97M-V": -506.0, "PBE0-D3(BJ)": -476.6, "r²SCAN-D4": -483.1, "LC-ωPBE-D3(BJ)": -495.3, "CCSD(T)": -512.7, "ωB97M-V in C-PCM": -506.3}, {"member": "H₂SO₅, as an oxidant", "ωB97M-V": -524.9, "PBE0-D3(BJ)": -497.6, "r²SCAN-D4": -503.8, "LC-ωPBE-D3(BJ)": -516.6, "CCSD(T)": -531.9, "ωB97M-V in C-PCM": -526.2}, {"member": "Cl₂, as an oxidant", "ωB97M-V": -361.0, "PBE0-D3(BJ)": -344.1, "r²SCAN-D4": -354.2, "LC-ωPBE-D3(BJ)": -357.1, "CCSD(T)": -359.1, "ωB97M-V in C-PCM": -358.4}, {"member": "Br₂, as an oxidant", "ωB97M-V": -277.2, "PBE0-D3(BJ)": -262.4, "r²SCAN-D4": -269.2, "LC-ωPBE-D3(BJ)": -274.3, "CCSD(T)": -272.3, "ωB97M-V in C-PCM": -274.5}], "agreement": {"margin": 4.0, "all methods": {"on_each_member's_sign": {"agree": 10, "disagree": 0}, "on_each_pair's_order": {"agree": 41, "disagree": 1, "too_close_to_tell": 3}}, "PBE0-D3(BJ) against ωB97M-V": {"on_each_member's_sign": {"agree": 10, "disagree": 0}, "on_each_pair's_order": {"agree": 43, "disagree": 0, "too_close_to_tell": 2}, "mean_difference": 21.4, "mean_absolute_difference_as_percent_of_the_mean_size": 8.3, "mean_absolute_difference_in_changes_between_members_as_percent_of_their_mean_size": 2.7}, "r²SCAN-D4 against ωB97M-V": {"on_each_member's_sign": {"agree": 10, "disagree": 0}, "on_each_pair's_order": {"agree": 43, "disagree": 0, "too_close_to_tell": 2}, "mean_difference": 11.7, "mean_absolute_difference_as_percent_of_the_mean_size": 4.5, "mean_absolute_difference_in_changes_between_members_as_percent_of_their_mean_size": 2.7}, "LC-ωPBE-D3(BJ) against ωB97M-V": {"on_each_member's_sign": {"agree": 10, "disagree": 0}, "on_each_pair's_order": {"agree": 43, "disagree": 0, "too_close_to_tell": 2}, "mean_difference": 10.1, "mean_absolute_difference_as_percent_of_the_mean_size": 3.9, "mean_absolute_difference_in_changes_between_members_as_percent_of_their_mean_size": 1.9}, "CCSD(T) against ωB97M-V": {"on_each_member's_sign": {"agree": 10, "disagree": 0}, "on_each_pair's_order": {"agree": 43, "disagree": 0, "too_close_to_tell": 2}, "mean_difference": 0.69, "mean_absolute_difference_as_percent_of_the_mean_size": 2.1, "mean_absolute_difference_in_changes_between_members_as_percent_of_their_mean_size": 2.8}, "ωB97M-V in C-PCM against ωB97M-V": {"on_each_member's_sign": {"agree": 10, "disagree": 0}, "on_each_pair's_order": {"agree": 41, "disagree": 0, "too_close_to_tell": 4}, "mean_difference": -0.36, "mean_absolute_difference_as_percent_of_the_mean_size": 0.8, "mean_absolute_difference_in_changes_between_members_as_percent_of_their_mean_size": 1.2}}}]}